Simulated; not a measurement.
{"formula": "La5Ga2Sn2", "space_group": "Cmce", "property": "electric field gradients and quadrupole couplings", "method": {"name": "r²SCAN", "program": "dft", "known_error": "In our tests on 74 crystals, 83 quadrupole couplings of various elements lay typically 10% from the measured ones, and within 25% four times in five, though small ones can be far off."}, "notes": ["The gradients are for atoms at rest. Vzz is the tensor's principal value of largest size. A coupling is the size of eQVzz/h, for the isotope's tabulated quadrupole moment Q (Stone, IAEA, INDC(NDS)-0833, 2021). A site's number counts its element's sites in the structure's order.", "Spin–orbit coupling is left out, which can move the gradients at and beside Sn. In our tests it moved some heavy elements' by next to nothing, and Bi's in Bi₂Se₃ by over half."], "caution": "Some of these results are doubtful; see the notes after them.", "structure": {"cell": {"a": 16.495, "b": 8.373, "c": 8.349}, "sites": [["La", "4a", 0, 0, 0], ["La", "16g", 0.1374, 0.1765, 0.3279], ["Ga", "8f", 0, 0.1124, 0.612], ["Sn", "8d", 0.206, 0, 0]], "relaxed_in": "r²SCAN", "starting_structure": "a calculated one from the Alexandria database"}, "values": {"sites": {"La1": {"Vzz_1e21_V_per_m2": -8.51, "asymmetry": 0.17, "isotope": "139La", "quadrupole_coupling_size_MHz": 42.4, "highest_NQR_line_MHz": 9.06}, "La2": {"Vzz_1e21_V_per_m2": 6.23, "asymmetry": 0.22, "isotope": "139La", "quadrupole_coupling_size_MHz": 31.0, "highest_NQR_line_MHz": 6.62}, "Ga": {"Vzz_1e21_V_per_m2": -3.18, "asymmetry": 0.6, "Vzz_axis": "along a", "isotope": "69Ga", "quadrupole_coupling_size_MHz": 13.2, "highest_NQR_line_MHz": 6.96}, "Sn": {"Vzz_1e21_V_per_m2": 11.6, "asymmetry": 0.08}}}, "ground_state": {"method": "r²SCAN", "program": "dft", "energy_above_hull_meV_per_atom": 59, "magnetic_order": "none"}, "notes_on_the_results": {"notes": ["By Löwdin's projections, Ga's p orbital along the axis of Vzz holds 0.92 electrons, and the two across it 0.79 each on average. These counts move charge from anions to cations, so they compare only between sites with like neighbours, and to about 0.03 electron. In our tests an imbalance of under 0.2 electron followed the gradient poorly.", "At La1, La2 and Sn, a coarser mesh of k-points may change the gradient by up to a quarter, or by 0.04 × 10²¹ V/m² where it is small."]}, "run_times": {"this_property": ["r²SCAN single point with electric field gradients, 2 runs (18 atoms): 21 s (144 k-points) and 49 s (320 k-points) on 16 vCPUs (Intel Xeon).", "r²SCAN single point (18 atoms, 144 k-points): 48 s on 16 vCPUs (Intel Xeon).", "Together these used 31 vCPU-minutes."]}}